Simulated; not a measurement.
{"formula": "Ta4V2Si3C3", "space_group": "C2/c", "property": "orbital make-up of the electronic states", "method": {"name": "r²SCAN, with Löwdin's projections of the states", "program": "our DFT code", "known_error": "In our tests on 61 crystals, our DFT code and VASP agreed within 0.05 eV on a centre and 1 point on a share nine times in ten, but another choice of orbitals often changes a share by 10 to 60% of itself, and typically moves a centre by 0.1 eV, or by 0.3 for an early metal's d and 0.7 for a metal's p."}, "notes": ["Our DFT code projects the states on free atoms' orbitals, made orthogonal by Löwdin's method, and our own script averages over energy, so counts and shares are approximate.", "A shell's centre is the mean energy of the middle 80% of its filled states, over all its element's atoms, and its marks are the means around their 10% and 90% points. Its count includes its share of the bonds, so a formally empty shell has one too.", "Energies are from the Fermi level, and states are counted down to −17 eV. A shell may have gaps between its marks, so its centre is a mean and needn't be a level. Weight in a distant band can pull a mark far out, and the centre too.", "Densities of states are of both spins, and are converged to about 5%, except beside narrow peaks and in dips. Those at the Fermi level are averaged over about 0.1 eV, so beside a steep edge they take in its tail.", "The rest of the states lies in shells that aren't named, such as most elements' outer s, or in no orbital, as between the atoms. Most metals' empty p shells aren't projected on, so their neighbours' counts and shares take in part of that weight.", "These states are calculated without spin–orbit coupling, which would split Ta 5d."], "caution": "The crystal's structure or ground state is in some doubt; see the notes after the results.", "values": {"filled_shells": {"Ta 5d": {"electrons_per_atom": 4.0, "centre_eV": -3.82, "lower_mark_eV": null, "upper_mark_eV": -0.7}, "V 3d": {"electrons_per_atom": 4.0, "centre_eV": -2.73, "lower_mark_eV": -6.7, "upper_mark_eV": -0.4}, "Si 3p": {"electrons_per_atom": 2.8, "centre_eV": -4.02, "lower_mark_eV": -8.2, "upper_mark_eV": -1.5}, "C 2p": {"electrons_per_atom": 3.3, "centre_eV": -4.99, "lower_mark_eV": -6.7, "upper_mark_eV": -3.3}}, "states_at_the_fermi_level_per_eV_per_atom": 0.45, "mean_states_per_eV_per_atom_in_ranges_from_the_fermi_level": {"−1.5 to 0 eV": 0.4, "−0.3 to 0 eV": 0.44, "0 to 0.3 eV": 0.43, "0 to 1.5 eV": 0.48}, "shares_at_the_fermi_level_percent": {"V 3d": 40, "Ta 5d": 37, "Si 3p": 13, "C 2p": 4, "the rest": 6}, "states_at_the_fermi_level_per_eV_per_atom_of_its_element": {"Ta 5d": 0.5, "V 3d": 1.07, "Si 3p": 0.23, "C 2p": 0.079}}, "structure": {"cell": {"a": 9.316, "b": 5.386, "c": 12.659, "beta": 104.18}, "sites": [["Ta", "8f", 0.1166, 0.0838, 0.1004], ["Ta", "8f", 0.2168, 0.0833, 0.3996], ["V", "8f", 0.0552, 0.4164, 0.9148], ["Si", "4e", 0, 0.8687, 0.25], ["Si", "8f", 0.143, 0.4402, 0.2505], ["C", "4c", 0.25, 0.25, 0], ["C", "8f", 0.0829, 0.2515, 0.5]], "relaxed_in": "r²SCAN", "starting_structure": "a calculated one from the Open Quantum Materials Database"}, "ground_state": {"method": "r²SCAN", "program": "our DFT code", "energy_above_hull_meV_per_atom": 89, "magnetic_order": "antiferromagnetic", "kind_of_order_is_decided_in_this_method": false}, "notes_on_the_results": {"notes": ["Part of Ta 5d lies far down, among the s bands, which pull its lower mark down to −9.0 eV, so that isn't given as a value.", "Within 1.5 eV of the Fermi level the density of states, per eV and atom and averaged over about 0.1 eV, is highest (0.68) at the upper end of that range. Within 1.5 eV of the Fermi level it is lowest (0.29) at −1.40 eV.", "The remaining notes are on the crystal's structure and ground state.", "The magnetic order is undecided, since the lowest states are too close to rank with confidence. DFT often gives a metal weak moments that the real one lacks, so this one's may not be real."]}, "run_times": {"this_property": ["Our DFT code, r²SCAN single point with density of states (48 atoms, 84 k-points, 576-point k-mesh for the density of states, spin-polarised): 6.8 min on 16 vCPUs (AMD EPYC)."]}}